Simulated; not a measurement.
{"material": "perovskite BaTiO₃ with 1 In for Ti and 1 interstitial H in 8 formula units, in the lowest arrangement found, stress-free", "wanted": "its permittivity, soft modes and gap, as a capacitor's dielectric", "series": ["perovskite ATiO₃ with 1 In for Ti and 1 interstitial H in 8 formula units, in the lowest arrangement found, stress-free: A changes", "perovskite BaTiO₃ with 1 M for Ti and 1 interstitial H in 8 formula units, in the lowest arrangement found, stress-free: M changes", "perovskite BaTiO₃ with 1 In for Ti in 8 formula units, made neutral, in the lowest arrangement found, stress-free: what makes it neutral changes", "perovskite BaMO₃ with 1 In for M and 1 interstitial H in 8 formula units, in the lowest arrangement found, stress-free: M changes"], "method": "Plane-wave PAW DFT in VASP 6.6.1 (a patched build, r10), at 0 K and without spin, in a neutral periodic cell, Ba₈Ti₇InHO₂₄. It has a cutoff of 600 eV, mostly the GW potentials, a correction for Pulay stress, and 8 k-points, moved a quarter of a step off Γ. The learned potential PET-MAD relaxed all 4 distinct arrangements of the added and missing atoms. It then searched for distortions from 37 shaken starts, and PBEsol relaxed its lowest 3 minima and went on from the lowest. Each functional relaxed the atoms and the lattice itself, and went on downhill wherever a vibration at Γ was unstable, alone or with a strain, whose stiffness was taken from the learned potential. So only distortions with this cell's period were tried. PBEsol then relaxed the cell again from forms in which some or all of its oppositely polarised chains of octahedra were made parallel, and from the forms into which a field of 1 MV/cm, in any functional, had switched it while storing under a quarter of its work. The forms that the field gave in r²SCAN+rVV10 and the LDA were also relaxed in their own functional. The other functionals relaxed PBEsol's lowest too, and each kept its own lowest. Force constants are by central differences: along all 120 directions in PBEsol, and along the soft and polar ones (16 in r²SCAN+rVV10 and 19 in the LDA) in the others, with PBEsol's between the rest. Optical permittivities and Born charges are by perturbation theory, which VASP doesn't have for meta-GGAs. So each permittivity that is labelled r²SCAN+rVV10 has that functional's structure and forces, but PBEsol's optical part and Born charges on that structure. For fields of 1 MV/cm, the atoms are relaxed at fixed strain under the field's forces on their zero-field Born charges, with the symmetry that the field leaves. Gaps are on a finer mesh through Γ. A hybrid's is for the r²SCAN+rVV10 structure, as PBEsol's gap there plus the hybrid's change from it on a coarse mesh. The dielectric-dependent hybrid is PBE0 with its share of exact exchange set to 1 over PBEsol's mean optical permittivity there.", "definitions": "Permittivities are relative and at fixed strain, for one domain with classical ions at 0 K, and have no part from moving walls, hopping defects or carriers. a, b and c are the conventional axes of the ideal perovskite structure, as this cell deforms them. Where it shears them, values along a, b and c are along the three perpendicular directions that lie nearest to them. A mean is a third of the trace. A numerical range is for every force constant being 0.1 eV/Å² stiffer or softer, and a permittivity is given as over a value where a direction that carries a dipole is too flat to resolve. The permittivity between two fields is the change in electric displacement over the change in field, each applied to the relaxed cell. An axis's soft mode is the lowest transverse vibration that gives at least a tenth of the ions' permittivity along it, or else the one that gives most. Where several give about a tenth, a slight change in the forces can change which that is. A negative frequency is an imaginary one. A polar distortion is one that allows a polarisation which the ions on their ideal sites wouldn't, and may be only a dopant's off-centring. Shifts are from the nearest ideal sites, less the anions' mean shift. Their polarisation has no part from the electrons, and includes that of the atoms that move around a dopant or vacancy, which isn't ferroelectricity. Space groups hold within 0.012 Å, and coordinations are Hoppe's effective ones. A cell's framework is the bonds of the cations on Ti's sites, up to 1.3 times each one's mean length. The cell counts as its phase while it keeps most of the ideal framework's bonds, gains few others, and keeps roughly its shape, so it may be tilted, distorted, or rebuilt around a dopant.", "known_errors": ["Against measurements, where the first method is judged by marks that were set beforehand. In these checks alone, a cell with any polar distortion counts as having a 1/ε of 0, since none of the measured crystals is ferroelectric.", "1/ε of titanates and KTaO₃ at room temperature, in r²SCAN+rVV10, PBEsol and the LDA: 5 values are off by a mean 46%, 61% and 32%, or with signs −43%, −61% and −12% (mark 20%). That misses. Scored again afterwards, with each polar cell's own permittivity: 5 values are off by a mean 36%, 42% and 32%, or with signs −33%, −41% and −12%.", "1/ε of rutile, titanates and BaZrO₃ under 50 K, in r²SCAN+rVV10, PBEsol and the LDA: 6 values are off by a mean 32%, 49% and 31%, or with signs −27%, −49% and −2.7% (mark 20%). That misses.", "1/ε between undoped oxides or their axes, in r²SCAN+rVV10, PBEsol and the LDA: 20 changes are off by 23%, 24% and 26% of their mean size (mark 50%); the sign is right in 20, 20 and 20 of 20 (mark 80%). That passes. Scored again afterwards, with each polar cell's own permittivity: 20 changes are off by 24%, 26% and 26% of their mean size; the sign is right in 20, 19 and 20 of 20.", "1/ε with doping or alloying, in rutile, perovskites and MgO, where Al in rutile has only a sign, in r²SCAN+rVV10, PBEsol and the LDA: 7 changes are off by 132%, 122% and 136% of their mean size (mark 50%); the sign is right in 8, 5 and 7 of 10 (mark 80%). That misses. Scored again afterwards, with each polar cell's own permittivity: 7 changes are off by 62%, 72% and 63% of their mean size; the sign is right in 8, 6 and 7 of 10.", "Whether a crystal, alloy or strained film is ferroelectric when cold, in r²SCAN+rVV10, PBEsol and the LDA: it's right in 17, 15 and 17 of 19 (mark 80%). That passes.", "SrTiO₃'s permittivity between ±1 MV/cm at room temperature, from a fit that is probably extrapolated, and which of two directions in rutile a field lowers more, in r²SCAN+rVV10, PBEsol and the LDA: 1 value is off by 39%, 54% and 17%, or with signs 39%, 54% and 17% (mark 30%); the sign is right in 1, 1 and 1 of 1 (mark 100%). That misses.", "Undoped oxides' soft modes at room temperature, in r²SCAN+rVV10, PBEsol and the LDA: 11 values are off by a mean 17%, 27% and 15%, or with signs −14%, −27% and −9% (mark 15%). That misses.", "Undoped oxides' lattice constants at room temperature, in r²SCAN+rVV10, PBEsol and the LDA: 12 values are off by a mean 0.2%, 0.3% and 1.2%, or with signs −0.2%, −0.3% and −1.2% (mark 0.5%). That passes.", "Undoped oxides' optical permittivity, which for the first method is PBEsol's on its structure, in r²SCAN+rVV10, PBEsol and the LDA: 7 values are off by a mean 15%, 16% and 15%, or with signs 15%, 16% and 15% (mark 10%). That misses.", "Undoped oxides' gaps, mostly optical ones, in HSE06, the dielectric-dependent hybrid, r²SCAN+rVV10, PBEsol and the LDA: 18 values are off by a mean 8%, 6%, 29%, 42% and 40%, or with signs −2.6%, 3.0%, −29%, −42% and −40% (mark 10%); 11 changes are off by 38%, 20%, 38%, 48% and 43% of their mean size (mark 50%); the sign is right in 10, 11, 10, 9 and 10 of 11 (mark 80%). That passes.", "A ferroelectric cell's permittivity is that of one frozen domain. So a dopant or strain that makes it more polar can lower it here, and yet raise it at room temperature, by bringing the Curie point nearer. No such permittivity has a check against measurements.", "A finer k-mesh moved a soft mode's force constant by up to 0.1 eV/Å² in rutile, anatase and SrTiO₃, which is about 3% of a permittivity of 100, and 30% of one of 1,000. Equivalent axes can differ by as much. Four cases were repeated whole on finer meshes, which moved their gaps by under 1%.", "In the first 63 repeats in Quantum ESPRESSO, with other potentials, PBEsol's 1/ε differed by a median 3%. Soft crystals differed more: KTaO₃'s permittivity was about 330 here and 2,500 there, and BaO's 109 and 75.", "A doped cell is one arrangement, and not an average over them. So the arrangement, and the cell's shape, can decide the sign of a change, and of a trend with the share.", "The learned potential slightly favours polar forms. Of the first 135 cells that were searched again from another seed, two ended lower, by 1 and 4 meV per formula unit. "], "doubts": ["Some of these results are doubtful; see the notes after them."], "static_permittivity_along_a_b_c": {"r²SCAN+rVV10": [24.6, 52.6, 37.6], "PBEsol": [26.8, 65.1, 41.9], "LDA": [30.5, 113, 52.0]}, "mean_static_permittivity": {"r²SCAN+rVV10": 38.3, "PBEsol": 44.6, "LDA": 65.0}, "principal_static_permittivities": {"r²SCAN+rVV10": [24.0, 36.5, 54.3], "PBEsol": [26.3, 41.0, 66.5], "LDA": [29.9, 51.5, 114]}, "optical_permittivity_along_a_b_c": {"PBEsol on the r²SCAN+rVV10 structure": [5.33, 5.62, 5.45], "PBEsol": [5.36, 5.66, 5.48], "LDA": [5.53, 5.83, 5.61]}, "along b (the most polarisable axis in PBEsol)": {"static_permittivity's_numerical_range": {"r²SCAN+rVV10": [51.2, 54.1], "PBEsol": [62.9, 67.5], "LDA": [106, 121]}, "permittivity_between_fields_of_±1_MV_per_cm": {"r²SCAN+rVV10": 88.7, "PBEsol": 94.1, "LDA": 181}, "polarisation_gained_in_each_field_uC_per_cm2": {"r²SCAN+rVV10": [11.51, 4.03], "PBEsol": [11.74, 4.74], "LDA": [16.32, 15.54]}, "energy_stored_in_each_field_J_per_cm3": {"r²SCAN+rVV10": [4.15, 1.97], "PBEsol": [4.46, 2.3], "LDA": [8.13, 5.07]}}, "soft_mode_along_a_b_c_per_cm": {"r²SCAN+rVV10": [166, 136, 214], "PBEsol": [156, 124, 134], "LDA": [166, 89, 137]}, "its_share_of_the_ions'_permittivity": {"r²SCAN+rVV10": [0.22, 0.23, 0.1], "PBEsol": [0.24, 0.36, 0.19], "LDA": [0.15, 0.35, 0.19]}, "the_cell's_lowest_and_highest_optical_vibration_per_cm": {"PBEsol": [87, 3081]}, "gap_eV": {"r²SCAN+rVV10": 2.78, "PBEsol": 2.36, "LDA": 2.18, "HSE06": 3.93, "dielectric-dependent hybrid": 4.06}, "dielectric-dependent_hybrid's_share_of_exact_exchange": 0.183, "space_group": {"r²SCAN+rVV10": "P1, with a polar distortion", "PBEsol": "P1, with a polar distortion", "LDA": "P1, with a polar distortion"}, "a_b_c_A": {"r²SCAN+rVV10": [4.094, 4.009, 4.043], "PBEsol": [4.081, 3.995, 4.031], "LDA": [4.024, 3.958, 3.995]}, "angles_deg": {"r²SCAN+rVV10": [89.7, 90.0, 90.1], "PBEsol": [89.6, 90.0, 90.1], "LDA": [89.6, 90.0, 90.1]}, "volume_per_formula_unit_A3": {"r²SCAN+rVV10": 66.37, "PBEsol": 65.71, "LDA": 63.62}, "mean_polar_shift_of_Ti_along_a_b_c_A": {"r²SCAN+rVV10": [-0.153, -0.012, -0.044], "PBEsol": [-0.152, -0.009, -0.037], "LDA": [-0.128, -0.001, -0.024]}, "polarisation_of_the_ions'_shifts_by_formal_charges_uC_per_cm2": {"r²SCAN+rVV10": 17.7, "PBEsol": 17.8, "LDA": 15.1}, "mean_angle_at_the_anions_that_join_octahedra_deg": {"r²SCAN+rVV10": 172.5, "PBEsol": 172.4, "LDA": 173.4}, "what_explains_them_in_r²SCAN+rVV10": {"by_element": {"Ba": {"mean_bond_A": 2.856, "shortest_bond_A": 2.718, "coordination": 11.8, "largest_shift_A": 0.2, "mean_PBEsol_born_charge_along_a_b_c_e": [2.79, 2.79, 2.82]}, "Ti": {"mean_bond_A": 1.931, "shortest_bond_A": 1.823, "coordination": 4.9, "largest_shift_A": 0.26, "mean_PBEsol_born_charge_along_a_b_c_e": [5.43, 6.08, 5.7]}, "In": {"mean_bond_A": 2.158, "shortest_bond_A": 2.143, "coordination": 6.0, "largest_shift_A": 0.06, "mean_PBEsol_born_charge_along_a_b_c_e": [4.26, 4.14, 4.23]}, "O": {"largest_shift_A": 0.26, "mean_PBEsol_born_charge_along_a_b_c_e": [-2.71, -2.89, -2.82]}, "H": {"mean_bond_A": 0.973, "shortest_bond_A": 0.973, "coordination": 1.0, "largest_shift_A": 0.27, "mean_PBEsol_born_charge_along_a_b_c_e": [0.41, 0.34, 0.87]}}, "framework's_bonds": {"ideal": 48, "lost": 0, "new": 0}, "valence_edge": {"over_the_mean_potential_at_the_oxygen_cores_eV": 122.12, "elements'_shares": {"O": 0.99}}, "conduction_edge": {"over_the_mean_potential_at_the_oxygen_cores_eV": 124.89, "elements'_shares": {"Ti": 0.9, "O": 0.09}}}, "changes": {"from": "perovskite BaTiO₃, stress-free", "1000 over the mean static permittivity": {"r²SCAN+rVV10": 5.6, "PBEsol": 4.5, "LDA": 4.2, "methods_agree_on_the_sign": "yes"}, "the permittivity between fields of ±1 MV/cm along the most polarisable axis": {"r²SCAN+rVV10": 35.3, "PBEsol": 27.7, "LDA": -78.0, "methods_agree_on_the_sign": "no"}, "the gap, in eV": {"r²SCAN+rVV10": 0.03, "PBEsol": 0.04, "LDA": 0.05, "HSE06": 0.06, "dielectric-dependent hybrid": 0.18, "methods_agree_on_the_sign": "yes"}}, "r²SCAN+rVV10_structure": {"cell_A": [[8.187, -0.006, 0.002], [-0.006, 8.019, 0.021], [0.002, 0.021, 8.087]], "fractional_positions": {"Ba": "0.9886 0.9960 0.9973; 0.9822 0.9943 0.4987; 0.9919 0.5067 0.9999; 0.9957 0.4999 0.4983; 0.4997 0.9960 0.9958; 0.5130 0.9891 0.4945; 0.4975 0.5025 0.9980; 0.4971 0.4973 0.4966", "Ti": "0.2328 0.2560 0.2382; 0.2309 0.2562 0.7703; 0.2343 0.7637 0.2508; 0.7354 0.2445 0.2382; 0.7350 0.2436 0.7405; 0.7378 0.7408 0.2403; 0.7494 0.7375 0.7399", "In": "0.2501 0.7538 0.7473", "O": "0.2522 0.2422 0.0013; 0.0105 0.2482 0.2480; 0.2535 0.0002 0.2560; 0.2531 0.2496 0.4960; 0.0077 0.2538 0.7566; 0.2555 0.0213 0.7266; 0.2538 0.7525 0.0141; 0.0069 0.7511 0.2514; 0.2528 0.4854 0.2478; 0.2557 0.7417 0.4827; 0.9859 0.7534 0.7513; 0.2551 0.4855 0.7497; 0.7536 0.2534 0.0081; 0.5119 0.2483 0.2490; 0.7542 0.0041 0.2513; 0.7543 0.2517 0.5064; 0.5127 0.2530 0.7532; 0.7520 0.0090 0.7531; 0.7520 0.7497 0.0088; 0.5140 0.7488 0.2502; 0.7551 0.5023 0.2531; 0.7520 0.7497 0.5035; 0.5172 0.7526 0.7516; 0.7528 0.5030 0.7526", "H": "0.2541 0.1339 0.5329"}}, "notes_on_the_results": {"doubts": ["The functionals differ more than twofold on the static permittivity along b (the most polarisable axis in PBEsol).", "In r²SCAN+rVV10, PBEsol and the LDA a field of 1 MV/cm seems to switch the cell to another polarisation or form, which may even lie slightly lower, so the permittivity between the fields includes that jump, and may not be reversible.", "In r²SCAN+rVV10, PBEsol and the LDA the cell is polar, so its permittivity may be a frozen ferroelectric's, and far from that at room temperature."]}, "run_times": ["a search with the learned potential PET-MAD (41 atoms): 253 s on 16 vCPUs (AMD EPYC).", "PBEsol relaxation in VASP, 35 runs (41 atoms): 302 to 1,284 s each on 32 vCPUs (AMD EPYC, Intel Xeon).", "PBEsol forces on displaced atoms in VASP, 30 runs (41 atoms): 1,377 to 3,325 s each on 32 vCPUs (AMD EPYC, Intel Xeon).", "r²SCAN+rVV10 relaxation in VASP, 10 runs (41 atoms): 1,077 to 2,533 s each on 32 vCPUs (AMD EPYC, Intel Xeon).", "PBEsol permittivity and Born charges by perturbation theory in VASP, 4 runs (41 atoms): 2,473 to 3,558 s each on 32 vCPUs (AMD EPYC, Intel Xeon).", "r²SCAN+rVV10 forces on displaced atoms in VASP, 16 runs (41 atoms): 876 to 2,717 s each on 32 vCPUs (AMD EPYC, Intel Xeon).", "r²SCAN+rVV10 relaxation under constant forces in VASP, 15 runs (41 atoms): 1,175 to 2,237 s each on 32 vCPUs (AMD EPYC, Intel Xeon).", "PBEsol relaxation under constant forces in VASP, 5 runs (41 atoms): 681 to 1,234 s each on 32 vCPUs (AMD EPYC).", "LDA relaxation in VASP, 4 runs (41 atoms): 376 to 869 s each on 32 vCPUs (Intel Xeon).", "LDA forces on displaced atoms in VASP, 9 runs (41 atoms): 224 to 1,753 s each on 32 vCPUs (AMD EPYC, Intel Xeon).", "LDA permittivity and Born charges by perturbation theory in VASP, 2 runs (41 atoms): 2,212 to 2,960 s each on 32 vCPUs (AMD EPYC, Intel Xeon).", "LDA relaxation under constant forces in VASP, 7 runs (41 atoms): 209 to 1,263 s each on 32 vCPUs (AMD EPYC, Intel Xeon).", "r²SCAN+rVV10 levels on a fine mesh in VASP (41 atoms): 1,084 s on 32 vCPUs (AMD EPYC).", "PBEsol levels on a fine mesh in VASP, 2 runs (41 atoms): 544 to 1,160 s each on 32 vCPUs (AMD EPYC, Intel Xeon).", "LDA levels on a fine mesh in VASP (41 atoms): 600 s on 32 vCPUs (Intel Xeon).", "HSE06 single point in VASP (41 atoms): 1,873 s on 32 vCPUs (AMD EPYC).", "dielectric-dependent hybrid single point in VASP (41 atoms): 823 s on 32 vCPUs (Intel Xeon)."]}